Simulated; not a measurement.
{"material": "amorphous SiO₂/largely crystalline HfO₂ with an oxide layer of 75% Ba and 25% Rb", "family": "dipole layers between amorphous silica and largely crystalline hafnia", "design": {"dopant": "Ba", "codopant": "Rb", "share": 25}, "added_cations_1e14_per_cm2": {"Ba": 5.44, "Rb": 1.81}, "method": "Learned potentials made this structure. NEP89 quenched the two films, and PET-MAD relaxed them, and then, with every mass set to 25 u, melted the middle of the stack at 5000 K, held it at 3200 K for 4.5 ps, cooled it to 1400 K in 9 ps and then to 100 K, and relaxed it. r²SCAN at 500 eV (PAW, Γ point, dipole correction) then relaxed it for up to 12 steps, towards 0.12 eV/Å. Atoms tagged 0 stayed where the potentials put them, and those tagged 2 moved as one body. The undoped stacks' and crystalline oxides' values were calculated beforehand in the DFT code, with the same PAW files. A threshold shift is the vacuum step of a blank, which is the same stack with a layer of HfO₂, less this stack's.", "check_against_measurements": "This method missed its check: for six elements, differences between mean shifts were 0.32 V off, where 0.25 was allowed and predicting no change gives 0.44. That supports a large change's direction, and not its size. The other quantities are unchecked. No measured shift was compared for Ba. No measured shift was compared for Rb.", "limits": "There is no silicon channel, gate metal or fixed charge, and the layer was put at the interface by hand. The potentials have no explicit long-range electrostatics. PET-MAD's energies favour large dipoles more than r²SCAN's do, so it probably exaggerates differences between layers. The slab's free faces can set its gap. The melt's height is fixed by an assumed volume for each oxide, which the added thickness mostly repeats.", "note": "This is one small glass. Its step scatters from glass to glass by 0.6 to 1.2 V, depending on the layer, so only the mean of many is a prediction. A state's shares are as the DFT code divides it among the atoms, and another division would give other shares.", "zero_of_the_shifts": "The blank only adds HfO₂ to HfO₂, which should shift nothing, yet its vacuum step lies 0.26 ± 0.05 V from that of the stack with no layer, for an unknown cause. So the zero of these shifts is unsure by about that much, and those from the blank were mostly more negative than the measured ones.", "threshold_shift_of_all_cells_V": {"mean": -1.419, "standard_error": 0.091, "cells": 123, "mean_from_the_stack_with_no_layer": -1.155}, "r2SCAN": {"vacuum_step_hafnia_less_silica_eV": -0.512, "slab_gap_eV": 4.28, "highest_filled_state_shares": {"Si": 0.04, "O": 0.9, "Hf": 0.0, "Ba": 0.05, "Rb": 0.01}, "lowest_empty_state_shares": {"Si": 0.01, "O": 0.42, "Hf": 0.56, "Ba": 0.01, "Rb": 0.0}, "threshold_shift_V": -0.729, "largest_force_left_eV_per_angstrom": 0.198, "dopants": {"Ba": {"effective_coordination_number": 5.05, "oxygen_bond_angstrom": 2.672, "share_of_its_oxygens_on_Si": 0.45, "share_of_its_oxygens_on_Hf": 0.58}, "Rb": {"effective_coordination_number": 5.64, "oxygen_bond_angstrom": 2.935, "share_of_its_oxygens_on_Si": 0.77, "share_of_its_oxygens_on_Hf": 0.31}}, "Si_O_Si_bridges": 43, "oxygens_on_one_Si": 10, "O_O_bonds": 0}, "structure_from_the_learned_potentials": {"cell_angstrom": [10.5, 10.5, 30.0], "elements": "Si Si O O O O Si Si O Si Si Si O O Si O O O O O Si Si Si O Si Si O O Si Si O Si O O O O O Si Si O O O O O O O O O O O Si O Si O O O Si O O O Si O O O O O O O O Si Si O O O O O Hf Hf Hf O O O Hf O O O O O Hf O Hf O Hf O O O O Hf O O Hf O Hf Hf Hf O O Hf Hf O Hf O O O O O Hf O O O O O Hf Hf Hf O Hf O Hf O O O O O O Hf O O O O O Hf O Hf O Ba Ba O O Rb O Ba Ba O O Rb O Ba Ba", "tags": "111011101000100000101010100111110001000011100110010010100101111001100101112111111212122221212121122212221112112222121112212121122211112222221121111111111111111", "positions_angstrom": [[1.402, 1.487, 11.785], [8.348, 0.792, 9.439], [1.806, 5.593, 9.813], [2.651, 1.291, 7.495], [2.239, 0.309, 10.999], [8.382, 9.708, 12.444], [4.355, 8.414, 12.691], [8.625, 1.405, 6.386], [7.078, 5.739, 12.644], [2.862, 2.906, 7.426], [1.826, 6.92, 8.779], [10.411, 3.842, 6.336], [2.255, 5.326, 14.019], [6.499, 3.457, 7.659], [7.624, 4.631, 7.703], [4.256, 3.054, 6.504], [7.015, 5.874, 6.879], [8.949, 10.359, 5.963], [5.99, 8.585, 12.864], [7.37, 8.236, 5.838], [9.822, 9.988, 11.63], [3.783, 0.12, 7.533], [2.477, 4.15, 10.298], [3.461, 9.398, 6.502], [6.925, 9.385, 11.807], [7.291, 8.768, 9.044], [8.755, 1.414, 8.029], [4.902, 4.595, 13.86], [8.16, 2.675, 14.325], [6.706, 1.89, 11.574], [6.146, 0.312, 11.673], [3.564, 5.27, 13.143], [2.096, 7.242, 5.632], [6.136, 8.044, 8.154], [7.091, 1.838, 5.9], [10.366, 0.489, 15.318], [9.135, 4.276, 7.249], [0.604, 6.722, 6.12], [6.324, 7.329, 6.69], [3.176, 3.6, 8.884], [1.725, 1.71, 13.419], [10.365, 1.019, 11.954], [7.963, 1.933, 10.505], [7.843, 4.937, 9.267], [9.776, 2.42, 5.754], [7.156, 8.268, 10.588], [1.762, 8.334, 9.626], [1.421, 3.504, 6.919], [3.222, 7.095, 7.955], [7.433, 2.044, 13.043], [3.409, 7.758, 6.477], [8.639, 8.682, 8.085], [6.478, 5.272, 14.03], [4.869, 7.239, 5.968], [3.902, 8.684, 11.145], [10.0, 7.893, 5.855], [8.78, 8.806, 6.436], [0.314, 8.846, 12.009], [7.026, 10.352, 9.292], [5.586, 2.93, 11.335], [0.542, 1.812, 14.652], [4.037, 6.83, 12.853], [9.801, 2.818, 14.127], [5.224, 0.85, 7.308], [3.758, 9.966, 8.994], [1.544, 2.917, 10.928], [3.374, 4.61, 11.592], [0.204, 5.249, 5.499], [0.657, 6.54, 7.737], [2.828, 9.466, 10.219], [5.748, 2.313, 6.787], [9.442, 10.25, 10.051], [3.992, 2.672, 20.44], [6.715, 2.848, 20.797], [8.042, 2.463, 24.495], [10.129, 7.85, 15.815], [7.725, 3.351, 19.19], [5.346, 7.764, 20.251], [3.94, 9.882, 17.422], [6.552, 9.373, 20.89], [2.444, 0.676, 19.36], [2.792, 5.967, 24.489], [2.326, 7.714, 20.011], [10.483, 2.466, 24.438], [7.857, 1.725, 15.579], [8.044, 5.961, 24.49], [2.785, 9.466, 24.493], [10.437, 7.718, 22.481], [9.188, 7.714, 24.068], [5.313, 9.678, 16.142], [6.601, 9.462, 22.968], [5.192, 0.156, 18.98], [9.189, 0.712, 24.07], [1.215, 6.016, 20.754], [7.714, 4.209, 22.679], [1.734, 3.899, 18.528], [9.031, 10.239, 20.021], [3.935, 0.714, 24.068], [5.187, 0.713, 22.483], [7.717, 0.71, 22.682], [1.923, 2.056, 17.766], [5.188, 7.712, 22.481], [3.935, 7.715, 24.065], [3.938, 4.215, 24.07], [0.342, 0.462, 20.239], [2.209, 9.278, 16.484], [0.835, 2.387, 20.804], [1.352, 5.967, 22.962], [7.237, 10.042, 19.05], [6.639, 8.104, 18.689], [6.602, 5.961, 22.967], [7.716, 7.714, 22.68], [5.187, 4.213, 22.485], [10.439, 0.714, 22.482], [1.17, 9.3, 20.878], [10.484, 5.966, 24.435], [5.036, 4.354, 20.407], [8.674, 9.776, 17.417], [0.391, 0.604, 18.06], [2.465, 7.718, 22.674], [2.467, 0.717, 22.677], [1.217, 2.566, 15.922], [6.601, 2.46, 22.968], [9.078, 1.257, 17.095], [1.349, 9.467, 22.963], [9.569, 2.877, 18.191], [4.09, 0.661, 20.532], [10.48, 9.467, 24.438], [1.352, 2.466, 22.965], [2.79, 2.466, 24.494], [9.116, 4.772, 19.803], [3.779, 8.042, 18.502], [0.824, 7.894, 18.641], [6.428, 6.061, 20.867], [5.226, 9.462, 24.436], [9.189, 4.211, 24.066], [5.232, 2.462, 24.442], [5.234, 5.966, 24.441], [8.037, 9.463, 24.501], [2.466, 4.216, 22.679], [3.748, 9.073, 20.779], [0.493, 4.227, 20.082], [10.438, 4.212, 22.48], [0.355, 9.075, 17.109], [3.914, 6.11, 20.136], [4.532, 1.142, 14.423], [9.047, 7.349, 20.294], [6.084, 4.344, 18.623], [3.587, 9.386, 13.66], [0.012, 5.061, 16.145], [7.455, 1.48, 18.339], [5.816, 5.432, 10.509], [1.432, 7.945, 13.991], [6.34, 6.347, 15.231], [7.5, 4.111, 14.659], [9.454, 4.664, 11.365], [3.53, 1.358, 16.888], [4.685, 6.009, 17.036], [7.569, 8.591, 15.27]]}, "structure_after_r2SCAN": {"cell_angstrom": [10.5, 10.5, 30.0], "elements": "Si Si O O O O Si Si O Si Si Si O O Si O O O O O Si Si Si O Si Si O O Si Si O Si O O O O O Si Si O O O O O O O O O O O Si O Si O O O Si O O O Si O O O O O O O O Si Si O O O O O Hf Hf Hf O O O Hf O O O O O Hf O Hf O Hf O O O O Hf O O Hf O Hf Hf Hf O O Hf Hf O Hf O O O O O Hf O O O O O Hf Hf Hf O Hf O Hf O O O O O O Hf O O O O O Hf O Hf O Ba Ba O O Rb O Ba Ba O O Rb O Ba Ba", "tags": "111011101000100000101010100111110001000011100110010010100101111001100101112111111212122221212121122212221112112222121112212121122211112222221121111111111111111", "positions_angstrom": [[1.413, 1.465, 11.744], [8.358, 0.774, 9.424], [1.829, 5.595, 9.804], [2.651, 1.291, 7.495], [2.246, 0.287, 10.973], [8.386, 9.751, 12.406], [4.382, 8.383, 12.665], [8.625, 1.405, 6.386], [7.238, 5.517, 12.704], [2.862, 2.906, 7.426], [1.826, 6.92, 8.779], [10.411, 3.842, 6.336], [2.343, 5.32, 14.057], [6.499, 3.457, 7.659], [7.624, 4.631, 7.703], [4.256, 3.054, 6.504], [7.015, 5.874, 6.879], [8.949, 10.359, 5.963], [6.016, 8.572, 12.829], [7.37, 8.236, 5.838], [9.828, 10.004, 11.602], [3.783, 0.12, 7.533], [2.497, 4.15, 10.298], [3.461, 9.398, 6.502], [6.931, 9.406, 11.785], [7.291, 8.768, 9.044], [8.755, 1.414, 8.029], [4.949, 4.511, 13.789], [8.094, 2.494, 14.298], [6.665, 1.902, 11.468], [6.136, 0.321, 11.654], [3.618, 5.244, 13.139], [2.096, 7.242, 5.632], [6.136, 8.044, 8.154], [7.091, 1.838, 5.9], [10.41, 0.339, 15.249], [9.135, 4.276, 7.249], [0.604, 6.722, 6.12], [6.324, 7.329, 6.69], [3.176, 3.6, 8.884], [1.716, 1.637, 13.369], [10.357, 1.048, 11.868], [7.956, 1.935, 10.445], [7.843, 4.937, 9.267], [9.776, 2.42, 5.754], [7.18, 8.269, 10.583], [1.751, 8.335, 9.611], [1.421, 3.504, 6.919], [3.222, 7.095, 7.955], [7.424, 2.172, 12.882], [3.409, 7.758, 6.477], [8.639, 8.682, 8.085], [6.539, 5.096, 14.063], [4.869, 7.239, 5.968], [3.909, 8.64, 11.12], [10.0, 7.893, 5.855], [8.78, 8.806, 6.436], [0.318, 8.87, 12.002], [7.026, 10.352, 9.292], [5.534, 2.904, 11.12], [0.575, 1.686, 14.617], [4.127, 6.788, 12.828], [9.752, 2.646, 14.203], [5.224, 0.85, 7.308], [3.758, 9.966, 8.994], [1.572, 2.906, 10.912], [3.382, 4.618, 11.587], [0.204, 5.249, 5.499], [0.657, 6.54, 7.737], [2.836, 9.444, 10.211], [5.748, 2.313, 6.787], [9.454, 10.231, 10.015], [4.093, 2.433, 20.339], [6.858, 2.705, 20.656], [8.278, 2.229, 24.399], [10.261, 7.747, 15.788], [7.832, 3.21, 18.93], [5.568, 7.49, 20.183], [4.043, 9.734, 17.358], [6.78, 9.111, 20.803], [2.592, 0.374, 19.207], [3.029, 5.734, 24.393], [2.507, 7.542, 19.874], [10.72, 2.232, 24.342], [7.717, 1.272, 15.293], [8.28, 5.728, 24.394], [3.022, 9.233, 24.397], [10.674, 7.485, 22.385], [9.425, 7.481, 23.972], [5.363, 9.477, 16.033], [6.838, 9.229, 22.872], [5.382, -0.063, 18.903], [9.426, 0.478, 23.974], [1.442, 5.833, 20.664], [7.951, 3.976, 22.582], [1.791, 3.644, 18.448], [9.279, 9.798, 19.92], [4.172, 0.48, 23.972], [5.424, 0.479, 22.387], [7.953, 0.477, 22.586], [2.078, 1.827, 17.679], [5.425, 7.478, 22.385], [4.172, 7.482, 23.969], [4.175, 3.981, 23.974], [0.509, 0.21, 20.167], [2.201, 9.406, 16.489], [1.072, 2.125, 20.728], [1.589, 5.734, 22.866], [7.446, 9.767, 18.977], [6.797, 7.843, 18.592], [6.838, 5.728, 22.871], [7.952, 7.48, 22.584], [5.424, 3.979, 22.389], [10.676, 0.48, 22.386], [1.418, 9.097, 20.801], [10.721, 5.733, 24.339], [5.211, 4.07, 20.323], [8.748, 9.604, 17.282], [0.325, 0.705, 18.058], [2.702, 7.484, 22.578], [2.704, 0.483, 22.581], [1.339, 2.373, 15.862], [6.838, 2.226, 22.872], [9.05, 1.144, 16.85], [1.586, 9.234, 22.867], [9.012, 3.058, 17.248], [4.252, 0.415, 20.439], [10.716, 9.234, 24.342], [1.589, 2.232, 22.869], [3.027, 2.233, 24.398], [9.432, 4.311, 19.635], [3.823, 7.868, 18.323], [0.928, 7.779, 18.573], [6.671, 5.815, 20.768], [5.463, 9.229, 24.34], [9.426, 3.978, 23.97], [5.469, 2.229, 24.346], [5.471, 5.733, 24.345], [8.274, 9.229, 24.405], [2.703, 3.982, 22.582], [3.976, 8.833, 20.666], [0.781, 4.006, 20.129], [10.675, 3.978, 22.384], [0.365, 8.994, 17.097], [4.135, 5.907, 19.999], [4.732, 1.043, 14.46], [9.259, 7.047, 20.213], [6.137, 4.138, 18.49], [3.613, 9.354, 13.628], [0.164, 4.938, 16.109], [7.764, 1.237, 18.453], [5.875, 5.445, 10.593], [1.487, 7.94, 13.97], [6.396, 6.222, 15.204], [7.383, 3.862, 14.795], [9.442, 4.372, 11.351], [3.768, 1.272, 16.868], [4.755, 5.808, 16.994], [7.657, 8.431, 15.18]]}, "run_times": ["melt and quench of 2 cells with the learned potential PET-MAD, 64 runs (159 atoms): 1,761 to 6,635 s each on 4 vCPUs (AMD EPYC, Intel Xeon).", "r²SCAN relaxation, 123 runs (159 atoms): 126 to 4,817 s each on 16 vCPUs (AMD EPYC, Intel Xeon).", "HSE06 single point, 4 runs (159 atoms): 655 to 1,001 s each on 16 vCPUs (Intel Xeon)."]}